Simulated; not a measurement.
{"formula": "Ba3Zr2Se7", "space_group": "I4/mmm", "property": "effective masses", "method": {"name": "r²SCAN+rVV10 without spin–orbit coupling or phonons, as the bare bands' conductivity masses, averaged over each edge's carriers at 300 K", "program": "The DFT code and BoltzTraP2 26.3.1"}, "notes": ["A carrier's mass is the harmonic mean over directions.", "The distance to the next band is the least at one k-point, among the states within 0.1 eV of the edge.", "Values are capped at 50 mₑ. A heavier mass is only rough, and the interpolation's noise can make it far too light.", "Coordinates of k are in the reciprocal axes of the conventional cell."], "caution": "Some of these results are doubtful; see the notes after them.", "structure": {"cell": {"a": 5.209, "c": 26.641}, "sites": [["Ba", "2a", 0, 0, 0], ["Ba", "4e", 0, 0, 0.18], ["Zr", "4e", 0, 0, 0.3987], ["Se", "2b", 0, 0, 0.5], ["Se", "4e", 0, 0, 0.3], ["Se", "8g", 0, 0.5, 0.096]], "relaxed_in": "r²SCAN+rVV10", "starting_structure": "a calculated one from the Alexandria database"}, "values": {"electron_mass_mₑ": 0.25, "electron_masses_by_direction_mₑ": {"in the ab plane": 0.17, "along c": "over 50"}, "electron_density_of_states_mass_mₑ": 0.67, "effective_density_of_conduction_states_at_300_K_per_cm3": 1.4e+19, "conduction_bottom_at": "Γ", "distance_to_the_next_conduction_band_eV": 0.05, "hole_mass_mₑ": 0.87, "hole_masses_by_direction_mₑ": {"in the ab plane": 1.2, "along c": 0.55}, "hole_density_of_states_mass_mₑ": 1.5, "effective_density_of_valence_states_at_300_K_per_cm3": 4.7e+19, "valence_top_at": "zone-boundary point k = (0.5, 0.5, 0)", "distance_to_the_next_valence_band_eV": 0.04}, "ground_state": {"method": "r²SCAN+rVV10", "program": "dft", "energy_above_hull_meV_per_atom": 55, "magnetic_order": "none"}, "notes_on_the_results": {"notes": ["Electrons, whose edge lies at Γ: 0.17 mₑ in the ab plane and 730 along c, with a harmonic mean of 0.25. Their density-of-states mass, with all bands and valleys, is 0.67 mₑ. At the edge's own wavevector, the next band lies 0.06 eV higher. Among the states within 0.1 eV of the edge, that vertical distance falls to about 0.05 eV.", "The gap of these bands, 0.40 eV, is well under HSE06's with spin–orbit coupling, 0.72, so a light band's mass is probably too light.", "The remaining notes are on the crystal's structure and ground state.", "In r²SCAN+rVV10, a gap as narrow as this crystal's is often half the real one, or less."], "on_the_method": {"known_error": "These bands' gap is far from HSE06's, which our tests don't cover, and a light band's mass can then be off by a factor of two or more."}}, "run_times": {"this_property": ["r²SCAN+rVV10 single point with band energies (12 atoms, 72 k-points, bands at 22 k-points): 17 s on 4 vCPUs (AMD EPYC).", "r²SCAN+rVV10 single point with band energies, 5 runs (12 atoms, 72 k-points): from 17 s (bands at 204 k-points) to 25 s (bands at 252 k-points) on 16 vCPUs (AMD EPYC), summing to 1.7 min.", "BoltzTraP2, band interpolation and Boltzmann transport (12 atoms, 6 bands, 570 irreducible k-points): 10 s on 4 vCPUs (AMD EPYC).", "Together these used 29 vCPU-minutes."]}}